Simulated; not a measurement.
{"formula": "C14H6N2O4", "space_group": "P-1", "property": "band gap", "method": {"name": "HSE06, without phonons or spin–orbit coupling, but for the values that name the coupling", "program": "dft", "known_error": ""}, "notes": ["Coordinates of k are in the reciprocal axes of the conventional cell."], "values": {"band_gap_eV": 2.43, "gap_type": "indirect", "valence_top_at": "zone-boundary point k = (0.5, 0, 0)", "conduction_bottom_at": "zone-boundary point k = (0, 0.5, 0)", "least_direct_gap_eV": 2.49, "least_direct_gap_at": "zone-boundary point k = (0.5, 0, 0)", "band_gap_with_spin_orbit_eV": 2.43}, "structure": {"cell": {"a": 7.582, "b": 8.061, "c": 8.797, "alpha": 88.81, "beta": 70.11, "gamma": 80.43}, "sites": [["C", "2i", 0.0069, 0.2816, 0.1157], ["C", "2i", 0.0182, 0.7846, 0.4172], ["C", "2i", 0.0593, 0.9206, 0.4905], ["C", "2i", 0.0786, 0.9442, 0.0082], ["C", "2i", 0.1126, 0.7749, 0.9525], ["C", "2i", 0.1375, 0.1943, 0.6336], ["C", "2i", 0.1461, 0.621, 0.3916], ["C", "2i", 0.1605, 0.1707, 0.1343], ["C", "2i", 0.1958, 0.0042, 0.0817], ["C", "2i", 0.2158, 0.902, 0.5456], ["C", "2i", 0.2547, 0.037, 0.6156], ["C", "2i", 0.2781, 0.6594, 0.9658], ["C", "2i", 0.3372, 0.7358, 0.5284], ["C", "2i", 0.3541, 0.8859, 0.1055], ["H", "2i", 0.0199, 0.5884, 0.8427], ["H", "2i", 0.167, 0.3001, 0.6895], ["H", "2i", 0.2504, 0.215, 0.192], ["H", "2i", 0.3747, 0.0198, 0.658], ["H", "2i", 0.3816, 0.4941, 0.4353], ["H", "2i", 0.4963, 0.6408, 0.0574], ["O", "2i", 0.1287, 0.4999, 0.32], ["O", "2i", 0.3206, 0.5124, 0.9141], ["O", "2i", 0.4541, 0.9236, 0.1784], ["O", "2i", 0.4709, 0.7083, 0.5794], ["N", "2i", 0.2939, 0.6099, 0.4514], ["N", "2i", 0.3848, 0.724, 0.0417]], "relaxed_in": "r²SCAN+rVV10", "starting_structure": "a measured one from the Crystallography Open Database"}, "ground_state": {"method": "r²SCAN+rVV10", "program": "dft", "energy_above_hull_meV_per_atom": 167, "band_gap_eV": 1.85, "magnetic_order": "none"}, "notes_on_the_results": {"notes": ["Spin–orbit coupling doesn't change the gap in r²SCAN on this structure, and so is taken not to change HSE06's."]}, "run_times": {"this_property": ["HSE06 single point with band energies (52 atoms, 3×3×3 k-mesh, bands at 9 k-points): 58 s on 32 vCPUs (Intel Xeon).", "r²SCAN single point, 2 runs (52 atoms): 13 s (3×3×3 k-mesh) and 18 s (96 k-points) on 16 vCPUs.", "r²SCAN single point with band energies, 2 runs (52 atoms, 3×3×3 k-mesh): 15 s (bands at 107 k-points) and 25 s (bands at 59 k-points) on 16 vCPUs.", "r²SCAN+SOC single point with band energies (52 atoms, 3×3×3 k-mesh, with a search for the band edges over many further k-points): 21 s on 16 vCPUs (AMD EPYC).", "Together these used 55 vCPU-minutes.", "Of these, the runs added for a study of the band edges with spin–orbit coupling (methods run: r²SCAN, r²SCAN+SOC) used 25 vCPU-minutes.", "A calculation may also rest on runs that weren't added for it."]}}